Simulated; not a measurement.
{"formula": "Ir3Te8", "space_group": "R-3", "property": "relaxed structure and formation energy", "method": {"name": "r²SCAN+rVV10", "program": "our DFT code"}, "notes": ["A learned potential took the relaxation's first steps, and DFT finished it. No distortion of lower symmetry was looked for, except any that an order of spins or orbitals brings, so the crystal may be unstable against one.", "The values with spin–orbit coupling rest on a further run, with no atom moved. All the others leave it out. In our tests on six compounds, our DFT code and VASP differed by 0.01 eV per atom on average in the coupling's effect on the formation energy.", "The hull is built from a list of measured and predicted phases of these elements, in the same method. Most of those were relaxed by a learned potential and then loosely by DFT, which in a few left the potential's cell as it was.", "In our tests the cohesive energies of 22 transition metals missed by 0.4 eV per atom on average, and a compound carries its elements' errors in proportion.", "The states at the Fermi level are averaged over about 0.1 eV.", "A label such as Te1 counts that element's sites, in the structure's order.", "The formation energy is relative to fcc Ir and trigonal Te.", "The relaxed crystal is itself among the listed phases, one from the Materials Project."], "caution": "Some of these results are doubtful; see the notes after them.", "structure": {"cell": {"a": 9.196, "c": 11.026}, "sites": [["Ir", "9d", 0.5, 0, 0.5], ["Te", "6c", 0, 0, 0.132], ["Te", "18f", 0.0019, 0.2516, 0.6214]], "relaxed_in": "r²SCAN+rVV10", "before_relaxation": {"source": "a calculated one from the Materials Project", "space_group": "R-3", "cell": {"a": 9.267, "c": 11.102}, "sites": [["Ir", "9d", 0.5, 0, 0.5], ["Te", "6c", 0, 0, 0.1318], ["Te", "18f", 0.0012, 0.2534, 0.623]]}}, "values": {"formation_energy_eV_per_atom": -0.298, "energy_above_hull_meV_per_atom": 1, "cohesive_energy_eV_per_atom": 4.19, "band_gap_eV": 0.0, "states_at_fermi_level_per_eV_per_atom": 0.31, "unenhanced_sommerfeld_coefficient_mJ_per_K2_per_mol_of_atoms": 0.73, "density_g_per_cm3": 9.85, "volume_Å3_per_atom": 24.47, "magnetic_order": "none", "formation_energy_with_spin_orbit_eV_per_atom": -0.279, "band_gap_with_spin_orbit_eV": 0.0, "states_at_fermi_level_with_spin_orbit_per_eV_per_atom": 0.33, "dimensions_of_bonding": 3, "is_polar": false, "nearest_neighbours_Å": {"Ir–Te": 2.66}, "neighbours": {"Ir": "6 Te (2 at 2.66 and 4 at 2.68 Å) [IrTe₆ octahedron, angles 83 to 97°]", "Te1": "3 Ir at 2.68 Å and 1 Te at 2.91 Å", "Te2": "2 Ir at 2.66 and 2.68 Å and 1 Te at 2.86 Å"}, "lowest_mixture_of_other_formulas": [{"formula": "IrTe3", "space_group": "P2_1/c", "share_of_atoms": 0.727, "formation_energy_eV_per_atom": -0.284, "structure_is_by_analogy": true}, {"formula": "IrTe2", "space_group": "C2/m", "share_of_atoms": 0.273, "formation_energy_eV_per_atom": -0.341, "structure_is_from": "the Materials Project"}], "energy_above_that_mixture_meV_per_atom": 1}, "notes_on_the_results": {"notes": ["Through its 6 Te, Ir shares corners with 8 Ir (Ir–Te–Ir 116 to 118°).", "Learned potentials relaxed some other structures of this formula and put them higher, and DFT didn't calculate them, so one may still be lower. The nearest is in space group P-1, and is estimated to lie about 10 meV per atom higher.", "No lower state came from starting with parallel spins. The first, coarse run had moments, which died in the relaxation."], "on_the_method": {"known_error": "On compounds with a large volume per atom in our tests, it missed measured formation enthalpies by 0.06 eV per atom and volumes by 1.7% on average. Its competing phases and elements may have used any of our builds. Put on one zero, their energies agreed within 0.13 meV per atom in nine of ten, but about one magnetic run in fifty ended in another state."}}, "run_times": {"relaxation_and_ground_state": ["The learned potential PET-MAD, first guess at the structure, which DFT may not use (11 atoms): 21 s on 4 vCPUs (Intel Xeon).", "Our DFT code, r²SCAN+rVV10 single point, 4 runs (11 atoms): from 9 s (32 k-points, spin-polarised) to 60 s (432 k-points) on 4 vCPUs, summing to 2.1 min.", "Our DFT code, r²SCAN+rVV10 single point (11 atoms, 128 k-points, spin-polarised, light settings): 4 s on 16 vCPUs (AMD EPYC).", "Our DFT code, r²SCAN+rVV10 relaxation, 2 runs (11 atoms, 128 k-points, spin-polarised, 7 steps): 22 to 49 s each on 16 vCPUs (AMD EPYC).", "Our DFT code, r²SCAN+rVV10 single point with band energies (11 atoms, 196 k-points, bands at 148 k-points): 88 s on 4 vCPUs (Intel Xeon Platinum 8175M).", "Our DFT code, r²SCAN+rVV10 single point with density of states (11 atoms, 81 k-points, 648-point k-mesh for the density of states): 8 s on 16 vCPUs (AMD EPYC).", "Our DFT code, r²SCAN+rVV10+SOC single point with density of states (11 atoms, 81 k-points, 648-point k-mesh for the density of states): 25 s on 16 vCPUs (AMD EPYC).", "Together these used 45 vCPU-minutes."]}}